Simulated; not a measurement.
{"formula": "Ba6IrBi2", "space_group": "P2_1/c", "property": "orbital make-up of the electronic states", "method": {"name": "r²SCAN+rVV10, with Löwdin's projections of the states", "program": "our DFT code", "known_error": "In our tests on 61 crystals, our DFT code and VASP agreed within 0.05 eV on a centre and 1 point on a share nine times in ten, but another choice of orbitals often changes a share by 10 to 60% of itself, and typically moves a centre by 0.1 eV, or by 0.3 for an early metal's d and 0.7 for a metal's p."}, "notes": ["Our DFT code projects the states on free atoms' orbitals, made orthogonal by Löwdin's method, and our own script averages over energy, so counts and shares are approximate.", "A shell's centre is the mean energy of the middle 80% of its filled states, over all its element's atoms, and its marks are the means around their 10% and 90% points. Its count includes its share of the bonds, so a formally empty shell has one too.", "Energies are from the Fermi level, and states are counted down to −12 eV, or −17 for Ba 5p, Bi 6s and Bi 6p. A shell may have gaps between its marks, so its centre is a mean and needn't be a level. Weight in a distant band can pull a mark far out, and the centre too.", "Densities of states are of both spins, and are converged to about 5%, except beside narrow peaks and in dips. Those at the Fermi level are averaged over about 0.1 eV, so beside a steep edge they take in its tail.", "The rest of the states lies in shells that aren't named, such as most elements' outer s, or in no orbital, as between the atoms. Most metals' empty p shells aren't projected on, so their neighbours' counts and shares take in part of that weight.", "The empty d shell of Ba is projected on for the shares, and not for the counts.", "The d shell of Ba is wide enough to take in part of the neighbours' states, so its weight at the Fermi level can be too high.", "These states are calculated without spin–orbit coupling, which would split Ba 5p, Bi 6p and Ir 5d.", "The remaining notes are on the crystal's structure and ground state.", "r²SCAN+rVV10 can give a metal moments that are too large, or that the real one lacks, and can choose the wrong order."], "structure": {"cell": {"a": 7.855, "b": 9.351, "c": 13.375, "beta": 124.31}, "sites": [["Ba", "4e", 0.1341, 0.0348, 0.255], ["Ba", "4e", 0.2121, 0.7058, 0.0568], ["Ba", "4e", 0.3741, 0.1618, 0.0539], ["Ir", "2a", 0, 0, 0], ["Bi", "4e", 0.2937, 0.1071, 0.7427]], "relaxed_in": "r²SCAN+rVV10", "starting_structure": "a calculated one from the Alexandria database"}, "values": {"filled_shells": {"Ba 5p": {"electrons_per_atom": 6.0, "centre_eV": -14.32, "lower_mark_eV": -14.6, "upper_mark_eV": -14.1}, "Ir 5d": {"electrons_per_atom": 8.9, "centre_eV": -2.19, "lower_mark_eV": -2.5, "upper_mark_eV": -1.7}, "Bi 6s": {"electrons_per_atom": 1.9, "centre_eV": -10.34, "lower_mark_eV": -10.7, "upper_mark_eV": -10.1}, "Bi 6p": {"electrons_per_atom": 4.9, "centre_eV": -1.86, "lower_mark_eV": -2.6, "upper_mark_eV": -1.2}}, "states_at_the_fermi_level_per_eV_per_atom": 0.24, "mean_states_per_eV_per_atom_in_ranges_from_the_fermi_level": {"−1.5 to 0 eV": 0.38, "−0.3 to 0 eV": 0.36, "0 to 0.3 eV": 0.53, "0 to 1.5 eV": 1.07}, "shares_at_the_fermi_level_percent": {"Ba 5d": 67, "Bi 6p": 8, "Ir 5d": 3, "the rest": 22}, "states_at_the_fermi_level_per_eV_per_atom_of_its_element": {"Ba 5d": 0.25, "Ir 5d": 0.066, "Bi 6s": 0.004, "Bi 6p": 0.084}}, "ground_state": {"method": "r²SCAN+rVV10", "program": "our DFT code", "energy_above_hull_meV_per_atom": 57, "magnetic_order": "ferromagnetic"}, "notes_on_the_results": {"notes": ["Within 1.5 eV of the Fermi level the density of states, per eV and atom and averaged over about 0.1 eV, is highest (1.47) at +1.20 eV. Unaveraged, it is under 0.002, as in a gap or a very light band, from about −1.27 to −0.77 eV.", "The remaining notes are on the crystal's structure and ground state.", "Spin–orbit coupling takes the ground state's density of states at the Fermi level from 0.24 to 0.33 per eV per atom."]}, "run_times": {"this_property": ["Our DFT code, r²SCAN+rVV10 single point with density of states, 2 runs (18 atoms, 80 k-points, 378-point k-mesh for the density of states, spin-polarised): 14 to 17 min each on 16 vCPUs (Intel Xeon).", "Our DFT code, r²SCAN+rVV10 single point with density of states, 2 runs (18 atoms, 210 k-points, 378-point k-mesh for the density of states, spin-polarised): 16 to 18 min each on 32 vCPUs (Intel Xeon).", "Our DFT code, r²SCAN+rVV10 single point with density of states, with its SCF unconverged, 2 runs (18 atoms, 210 k-points, 378-point k-mesh for the density of states, spin-polarised): 32 to 33 min each on 16 vCPUs (Intel Xeon).", "Together these used 44 vCPU-hours.", "Of these, the runs added for the analysis of the shells (methods run: r²SCAN+rVV10) used 21 vCPU-hours.", "Of these, the runs added for the analysis of the Fermi level (methods run: r²SCAN+rVV10) used 23 vCPU-hours.", "A calculation may also rest on runs that weren't added for it."]}}